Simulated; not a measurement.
{"formula": "La2SnSb", "space_group": "Cmcm", "property": "Bader charges", "method": {"name": "r²SCAN+rVV10, with Bader's analysis of the density", "program": "our DFT code", "known_error": "In our tests on over 100 crystals, our DFT code's and VASP's mean charges of an element differed by 0.01 e in the median, and by about 0.3 e at most, in perchlorates, where our DFT code's match a calculation with all the electrons."}, "notes": ["Sites are numbered by element in the order of the structure's list, and are given only where an element's atoms differ by 0.05 e or more.", "A Bader charge is not an oxidation state: in a salt it's usually smaller, and in an alloy it also counts how the atoms share the space.", "Our own script averages the atoms' charges, and gives any maximum of the density on a bond between two like atoms of a non-metal or metalloid to those atoms.", "Electrons between the atoms, as in an electride, count as an atom's unless the density has a maximum there.", "The values leave out spin–orbit coupling."], "values": {"mean_charges_e": {"La": 1.46, "Sn": -1.25, "Sb": -1.66}, "charges_of_unlike_sites_e": {"La1": 1.37, "La2": 1.55}, "mean_basin_volumes_Å3": {"La": 25.5, "Sn": 38.3, "Sb": 44.8}}, "structure": {"cell": {"a": 4.729, "b": 25.18, "c": 4.504}, "sites": [["La", "4c", 0, 0.0637, 0.25], ["La", "4c", 0, 0.3156, 0.25], ["Sn", "4c", 0, 0.4575, 0.25], ["Sb", "4c", 0, 0.1882, 0.25]], "relaxed_in": "r²SCAN+rVV10", "starting_structure": "a calculated one from the Alexandria database"}, "ground_state": {"method": "r²SCAN+rVV10", "program": "our DFT code", "energy_above_hull_meV_per_atom": 14, "magnetic_order": "none"}, "run_times": {"this_property": ["Our DFT code, r²SCAN+rVV10 single point with Bader charges (8 atoms, 336 k-points): 22 s on 16 vCPUs (AMD EPYC)."]}}